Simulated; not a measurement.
{"formula": "Ca5Ga2Sb6", "space_group": "Pbam", "property": "self-trapping of a carrier as a small polaron", "of": {"carrier": "electron"}, "method": {"name": "r²SCAN+rVV10 supercell at one k-point, searched from several distortions in PBEsol, with the carrier's self-interaction avoided by taking its energy from an orbital of the distorted, neutral cell and its forces from a run with a twentieth of it, and corrected for the cell's size", "program": "VASP 6.6.1, with our DFT code for the permittivities, and pydefect 0.10.1 for the correction", "known_error": "In 34 cases in oxides and halides, of which only three were free holes, it agreed with measurement on whether a carrier traps itself."}, "notes": ["The values leave out spin–orbit coupling.", "The remaining notes are on the crystal's structure and ground state.", "The ground state's band edges weren't searched for again with spin–orbit coupling, so its gap with that may be too wide. The ground state's two gaps alone don't show whether spin–orbit coupling has inverted the bands."], "caution": "Some of these results are doubtful; see the notes after them.", "values": {"trapping_energy_eV": null}, "structure": {"cell": {"a": 12.056, "b": 13.959, "c": 4.439}, "sites": [["Ca", "2a", 0, 0, 0], ["Ca", "4g", 0.0914, 0.2475, 0], ["Ca", "4g", 0.1726, 0.516, 0], ["Ga", "4h", 0.1704, 0.7113, 0.5], ["Sb", "4g", 0.1624, 0.8219, 0], ["Sb", "4h", 0.0242, 0.4002, 0.5], ["Sb", "4h", 0.1553, 0.0922, 0.5]], "relaxed_in": "r²SCAN+rVV10", "starting_structure": "a calculated one from the Materials Project"}, "ground_state": {"method": "r²SCAN+rVV10", "program": "our DFT code", "energy_above_hull_meV_per_atom": 0, "magnetic_order": "none"}, "notes_on_the_results": {"notes": ["The supercell has 78 atoms, and its images lie 12.1 Å apart. In that cell, at one mean-value k-point, away from Γ, VASP relaxed four starting distortions with PBEsol. In r²SCAN+rVV10, at that k-point, the undistorted cell's lowest empty orbital is 46% on Sb, 35% on Ca and 19% on Ga, counting only what lies within spheres about the atoms, which would miss much of it if it is s-like. The electron's level is the energy of the lowest empty orbital of the distorted, neutral cell.", "Self-trapping energy: not settled, since from one starting structure its level reached the other band edge, which a semilocal gap puts too near, and the method can't follow it there.", "No starting structure that finished left the electron localised.", "The remaining notes are on the crystal's structure and ground state.", "In r²SCAN+rVV10, a gap as narrow as this crystal's is often half the real one, or less."]}, "run_times": {"this_property": ["Our DFT code, r²SCAN single point (26 atoms, 12 k-points): 32 s on 4 vCPUs (AMD EPYC).", "Our DFT code, r²SCAN single point (26 atoms, 81 k-points): 24 s on 16 vCPUs (AMD EPYC).", "Our DFT code, r²SCAN single point with band energies, 4 runs (26 atoms, 40 k-points): from 21 s (bands at 7 k-points) to 43 s (bands at 71 k-points) on 16 vCPUs (AMD EPYC), summing to 1.8 min.", "Our DFT code, r²SCAN DFPT permittivity and Born charges with their ground state (26 atoms, 12 k-points): 11 min on 16 vCPUs (AMD EPYC).", "Our DFT code, r²SCAN DFPT Γ-point phonons with their ground state (26 atoms, 12 k-points): 43 min on 16 vCPUs (AMD EPYC)."]}}